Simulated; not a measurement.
{"formula": "Sr3Al3Ge2SbO14", "space_group": "P321", "property": "point defect", "of": {"defect": "interstitial H"}, "method": {"name": "r²SCAN supercell at one k-point, searched from several starting structures in PBEsol, corrected for its size, and set against HSE06's band edges", "program": "VASP 6.6.1, with our DFT code for the band edges and the permittivity, and pydefect 0.10.1 for the correction", "known_error": "Hydrogen's levels were 0.07 eV from measured ones on average in eight semiconductors, though in wide gaps it came out deep where a shallow state is also seen; formation energies were 0.5 eV off for Schottky and Frenkel pairs, nearly all in halides, and a like calculation of neutral oxygen vacancies was 0.8 eV off."}, "notes": ["Charges from +1 to −1 were calculated, in a supercell of 69 atoms whose images lie 9.7 Å apart. There, at one mean-value k-point, away from Γ, VASP relaxed eleven defect structures with PBEsol, and then, with r²SCAN, the best at each charge that the defect held. A relaxation stops, often at its first step in the second functional, once it is predicted to gain under 4 meV more in the first or 8 meV in the second, and that gain is counted. One that runs out of steps may have up to 50 meV left. The size correction (after Kumagai and Oba) uses a static permittivity of 9.5 to 12.5 by axis.", "Only its likeliest places were calculated, so a lower one may have been missed. Only the nearest neighbours are listed, so longer bonds may be left out. HSE06 often makes so wide a gap too narrow, by a few tenths of an eV or, in the widest, by over 2 eV, so levels may lie further from one edge or both than is given, and one just inside the true gap may be missed. The edges' error also passes into the formation energies of charged states, and of those with a shallow or localised carrier.", "The remaining notes are on the crystal's structure and ground state.", "The gap in r²SCAN is typically 20 to 30% too narrow, by our tests."], "values": {"host_band_gap_eV": 5.47, "stable_charges": [1, -1], "transition_levels": [{"charges": "+1/-1", "above_valence_band_eV": 4.02, "below_conduction_band_eV": 1.45}], "formation_energy_with_fermi_level_at_valence_band_top_eV": {"+1": -2.04, "-1": 6.01}, "formation_energy_with_fermi_level_in_mid_gap_eV": 0.7, "growth_for_these_energies": {"favours_the_defect": "most", "chemical_potentials_from_elements_at_0_K_eV": {"H": -0.71}, "in_equilibrium_with": ["H₂ gas at 1000 K and 1 bar"]}}, "structure": {"cell": {"a": 8.311, "c": 5.051}, "sites": [["Sr", "3e", 0.4259, 0, 0], ["Al", "3f", 0.7512, 0, 0.5], ["Ge", "2d", "1/3", "2/3", 0.4771], ["Sb", "1a", 0, 0, 0], ["O", "2d", "1/3", "2/3", 0.8167], ["O", "6g", 0.0968, 0.2195, 0.7633], ["O", "6g", 0.1586, 0.6998, 0.334]], "relaxed_in": "r²SCAN", "starting_structure": "a calculated one from the Materials Cloud three-dimensional crystals database, as copied in the data set Massive Atomic Diversity"}, "ground_state": {"method": "r²SCAN", "program": "our DFT code", "energy_above_hull_meV_per_atom": 0, "magnetic_order": "none"}, "notes_on_the_results": {"notes": ["Aligned by the mean electrostatic potential, HSE06's valence-band top lies 0.83 eV below r²SCAN's, and its conduction-band bottom 0.30 eV above r²SCAN's, whose gap is 4.34 eV with the supercell's settings. These values leave out spin–orbit coupling, which hardly changes the ground state's gap. Unless it is said below, a deep level stays put while those edges move, so its depth changes by that edge's shift.", "The level (+1/−1) takes more than one electron at once (negative U), and there the charge 0 lies 0.13 eV higher with its electron self-trapped (and its self-interaction taken out).", "At a charge of +1, it has 1 O at 1.04 Å. At a charge of −1, it has 1 Ge at 1.68 Å and 1 Sr at 2.35 Å.", "The following capture's numbers are only for information, and aren't settled, since one of its two states is never stable. At a charge of 0 the defect can capture a hole from the valence-band top, which frees 4.15 eV. The atoms then move, by 4.1 amu^½ Å in mass-weighted distance, and give 1.76 eV to phonons, so the emission peaks at 2.40 eV. Of that relaxation, 0.40 eV is the correction for the cell's size, mostly for the ions' polarisation beyond it. The motion and its forces are only those within the cell. By the forces that set off that motion, the phonons' mean energy is 67 meV, and so the Huang–Rhys factor is 26. That makes the band 0.81 eV wide at half its height in the cold, and 0.87 eV at 300 K. The two states' parabolas cross 0.82 eV up, which is the classical barrier to capture without light. Any error in HSE06's gap passes into these energies. This capture is at the level (+1/0), 4.15 eV above the valence-band top and 1.32 eV below the conduction-band bottom. That isn't among the levels above, since the state at a charge of 0 misses being stable by 0.13 eV where it comes nearest. In that state the electron traps itself. 34% of its orbital is on one Sb, with 53% in all on five O nearby. The Sb's 6 bonds to O, of 1.97 to 2.04 Å, lengthen by between 0.00 and 0.40 Å. A bond breaks between one H and one O, which part from 1.04 to 1.68 Å.", "With the Fermi level at the valence-band top, the formation energy is 2.12 eV at a charge of 0. By these runs that charge is never stable.", "H₂ is taken as no richer than at 1000 K and 1 bar, and all else is at 0 K. Steam and hydrogen's other gaseous compounds are counted only as solids at 0 K, so in a crystal that hydrogen reduces easily the true formation energy is higher. With the Fermi level less than 2.04 eV above the valence-band top its energy is below zero, so it would form until it had pushed the Fermi level back."]}, "run_times": {"this_property": ["Our DFT code, r²SCAN single point (23 atoms, 36 k-points): 21 s on 4 vCPUs (Intel Xeon Platinum 8259CL).", "Our DFT code, HSE06 single point with band energies (23 atoms, 36 k-points, bands at 2 k-points): 74 s on 16 vCPUs (AMD EPYC).", "Our DFT code, r²SCAN single point with band energies (23 atoms, 72 k-points, bands at 4 k-points): 18 s on 4 vCPUs (AMD EPYC).", "Our DFT code, r²SCAN DFPT Γ-point phonons, permittivity and Born charges with their ground state (23 atoms, 36 k-points, further k-points of its own for the field's response): 71 s on 16 vCPUs (AMD EPYC).", "pydefect, finite-size charge corrections, 17 runs: 2 to 4 s each on 4 vCPUs (AMD EPYC), summing to 49 s.", "Its runs, timed or not, include those on the perfect crystal, and any on an element, but not those behind its hull of competing phases."]}}